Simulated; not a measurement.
{"formula": "YSc3Pd8Sn4", "space_group": "R-3m", "property": "relaxed structure and formation energy", "method": {"name": "r²SCAN", "program": "dft", "known_error": "On alloys and other crystals with few anions or none in our tests, it missed measured formation enthalpies by 0.05 eV per atom and volumes by 1.5% on average. Its competing phases and elements may have used any of our builds. Put on one zero, their energies agreed within 0.13 meV per atom in nine of ten, but about one magnetic run in fifty ended in another state."}, "notes": ["A learned potential took the relaxation's first steps, and DFT finished it. No distortion of lower symmetry was looked for, except any that an order of spins or orbitals brings, so the crystal may be unstable against one.", "The values with spin–orbit coupling rest on a further run, with no atom moved. All the others leave it out.", "The hull is built from a list of measured and predicted phases of these elements, in the same method. Most of those were relaxed by a learned potential and then loosely by DFT, which in a few left the potential's cell as it was.", "In our tests the cohesive energies of 22 transition metals missed by 0.4 eV per atom on average, and a compound carries its elements' errors in proportion.", "The states at the Fermi level are averaged over about 0.1 eV.", "A label such as Sc1 counts that element's sites, in the structure's order.", "Our list of phases has no other structure of this formula, so none was compared.", "r²SCAN puts grey tin, the reference for Sn, about 0.1 eV per atom too far below white tin, the metal (against the real difference in Mehl et al., arXiv:2010.07168). So a metal's formation energy can be about 0.1 eV too high for each Sn atom, as our fit to measured intermetallics also finds, with a wide scatter. That changes its energy above the hull only where elemental Sn is a competing phase."], "values": {"formation_energy_eV_per_atom": -0.888, "energy_above_hull_meV_per_atom": 6, "cohesive_energy_eV_per_atom": 4.77, "band_gap_eV": 0.0, "states_at_fermi_level_per_eV_per_atom": 0.42, "unenhanced_sommerfeld_coefficient_mJ_per_K2_per_mol_of_atoms": 1.0, "density_g_per_cm3": 8.93, "volume_Å3_per_atom": 18.01, "magnetic_order": "none", "formation_energy_with_spin_orbit_eV_per_atom": -0.883, "band_gap_with_spin_orbit_eV": 0.0, "states_at_fermi_level_with_spin_orbit_per_eV_per_atom": 0.42, "dimensions_of_bonding": 3, "is_polar": false, "nearest_neighbours_Å": {"Sc–Pd": 2.68, "Pd–Sn": 2.77, "Y–Pd": 2.98}, "neighbours": {"Y": "8 Pd (6 at 2.98 and 2 at 3.01 Å) and 6 Sn at 3.35 Å", "Sc1 and Sc2": "8 Pd at 2.68 to 2.85 Å and 6 Sn at 3.25 to 3.32 Å", "Pd1": "4 Sn (1 at 2.82 and 3 at 2.86 Å), 3 Sc at 2.85 Å, 1 Y at 3.01 Å and 6 Pd (3 at 3.18 and 3 at 3.27 Å)", "Pd2 and Pd4": "4 Sn at 2.80 to 2.87 Å, 4 Sc at 2.82 to 2.85 Å and 6 Pd at 3.22 to 3.31 Å", "Pd3": "1 Sc at 2.68 Å, 4 Sn (3 at 2.77 and 1 at 3.32 Å), 3 Y at 2.98 Å and 3 Pd at 3.18 Å", "Sn1": "8 Pd at 2.80 to 2.86 Å and 6 Sc (3 at 3.25 and 3 at 3.28 Å)", "Sn2": "8 Pd (7 at 2.77 to 2.87 and 1 at 3.32 Å), 3 Sc at 3.32 Å and 3 Y at 3.35 Å"}, "lowest_mixture_of_other_formulas": [{"formula": "ScPd2Sn", "space_group": "Fm-3m", "share_of_atoms": 0.75, "formation_energy_eV_per_atom": -0.888, "structure_is_from": "the Materials Project"}, {"formula": "YPd2Sn", "space_group": "P6_3/mmc", "share_of_atoms": 0.25, "formation_energy_eV_per_atom": -0.913, "structure_is_by_analogy": true}], "energy_above_that_mixture_meV_per_atom": 6}, "structure": {"cell": {"a": 4.639, "c": 46.386}, "sites": [["Y", "3a", 0, 0, 0], ["Sc", "3b", 0, 0, 0.5], ["Sc", "6c", 0, 0, 0.2474], ["Pd", "6c", 0, 0, 0.065], ["Pd", "6c", 0, 0, 0.1859], ["Pd", "6c", 0, 0, 0.3051], ["Pd", "6c", 0, 0, 0.4387], ["Sn", "6c", 0, 0, 0.1257], ["Sn", "6c", 0, 0, 0.3768]], "relaxed_in": "r²SCAN", "before_relaxation": {"source": "a guess, made by putting other elements into another crystal's structure, and relaxing or resizing it with learned potentials", "space_group": "R-3m", "cell": {"a": 4.645, "c": 46.576}, "sites": [["Y", "3a", 0, 0, 0], ["Sc", "3b", 0, 0, 0.5], ["Sc", "6c", 0, 0, 0.2466], ["Pd", "6c", 0, 0, 0.0653], ["Pd", "6c", 0, 0, 0.1847], ["Pd", "6c", 0, 0, 0.3034], ["Pd", "6c", 0, 0, 0.437], ["Sn", "6c", 0, 0, 0.1256], ["Sn", "6c", 0, 0, 0.3763]]}}, "notes_on_the_results": {"notes": ["The formation energy is relative to hcp Y (ferromagnetic in r²SCAN, unlike the real metal; the moments lower that metal by about 40 meV per Y atom), hcp Sc (ferromagnetic in r²SCAN, unlike the real metal; the moments lower that metal by about 40 meV per Sc atom), fcc Pd (ferromagnetic in r²SCAN, unlike the real metal; the moments lower that metal by about 10 meV per Pd atom) and grey Sn.", "The YPd₂Sn in the mixture lies 28 meV per atom below a measured form, which is in space group Fm-3m (COD 1523938).", "The relaxed crystal is itself among the listed phases, one built by analogy with a form of Tm₃YPd₈Sn₄.", "No lower state came from starting with parallel or opposed spins."]}, "run_times": {"relaxation_and_ground_state": ["The learned potential PET-MAD, first guess at the structure, which DFT may not use (16 atoms): 13 s on 4 vCPUs (AMD EPYC).", "r²SCAN single point, 6 runs (16 atoms): from 19 s (49 k-points, spin-polarised) to 42 s (128 k-points, spin-polarised, light settings) on 4 vCPUs (AMD EPYC), summing to 2.9 min.", "r²SCAN single point, 5 runs: from 15 s to 31 s (both of those: 32 atoms, 64 k-points, spin-polarised, light settings) on 16 vCPUs (AMD EPYC), summing to 1.9 min.", "r²SCAN relaxation (16 atoms, 128 k-points, 5 steps): 14 s on 16 vCPUs (AMD EPYC).", "r²SCAN single point with band energies (16 atoms, 169 k-points, bands at 88 k-points): 12 s on 16 vCPUs (AMD EPYC).", "r²SCAN single point with density of states (16 atoms, 100 k-points, 800-point k-mesh for the density of states): 14 s on 16 vCPUs (AMD EPYC).", "r²SCAN+SOC single point with density of states (16 atoms, 100 k-points, 800-point k-mesh for the density of states): 43 s on 16 vCPUs (AMD EPYC).", "Together these used 65 vCPU-minutes."]}}